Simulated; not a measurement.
{"material": "amorphous B₅₈N₃₅C₇ at 3.240 g/cm³", "family": "covalent amorphous films", "design": {"base": "B", "second": "N", "second_percent": 35, "third": "C", "third_percent": 7, "fourth": null, "fourth_percent": 0, "packing": 98}, "nominal_atomic_percent": {"B": 58.0, "C": 7.0, "N": 35.0}, "method": "One cell of this glass, which learned potentials quenched from the melt and DFT then relaxed. One cell's values scatter about the glass's. Springs hindered gas molecules from forming while it was hot, and where there is Si they also hinder any O from bonding to C or H. The density is an input. So fast a quench leaves far more dangling bonds than a real film has, and the composition may really crystallise or unmix. VASP then calculated the cells in r²SCAN+rVV10 at one k-point, without spin. A cell counts as relaxed if no force is over 0.15 eV/Å. A learned potential proposes how the ions follow a strain or a field, and directions in which it slides are pinned. That can leave one cell's modulus a fifth too high. The moduli are Voigt's averages, an upper bound. Neighbours are counted within 0.4 Å of the sum of their covalent radii but not across four-membered rings, and their means are over the atoms other than hydrogen. The mean bond length averages each kind of bond's median, and leaves out bonds to hydrogen. The formation energy is from the elements' crystals and molecules, whose runs had their own cutoff and k-meshes, with no correction. The electrons' responses are plain r²SCAN's. The spectrum is of independent electrons on a finer mesh, with the empty bands raised by HSE06's shift. The index is at 633 nm, from ε∞ in a finite field, with that spectrum's dispersion. A defect's absorption can pull a cell's index below √ε∞.", "check_against_measurements": {"summary": "Against measurements on deposited films, at their measured densities, this method's mean error, and its root-mean-square error in a change, were: Young's modulus 15% high and 31% (9 cases, and 4 with no value); index 31% high and 76% (10 cases, and 7 with no value); dielectric constant κ 4% low and 23% (13 cases, and 1 with no value). Over amorphous materials of all sorts, they were 1% high and 2% for 50 bond lengths, and 1% high and 13% for 53 coordination numbers. The index did no better than predicting no change. No formation energy or thermal conductivity was compared.", "properties": {"Young's modulus": {"bar": "missed, with an error in a change of 31%, against a bar of 22% and 143% for predicting no change", "least_change_taken_as_resolved": "37%"}, "dielectric constant κ": {"bar": "missed, with an error in a change of 23%, against a bar of 15% and 40% for predicting no change", "least_change_taken_as_resolved": "27%"}, "mean bond length": {"bar": "missed, with an error in a change of 2.7% among films, against a bar of 2% and 22% for predicting no change", "least_change_taken_as_resolved": "4%"}, "mean coordination number": {"bar": "missed, with an error in a change of 13% (15% among films), against a bar of 10% and 69% for predicting no change", "least_change_taken_as_resolved": "17%"}}, "failed": {"refractive index": "an error in a change of 76%, against a bar of 3.5% and 18% for predicting no change"}}, "atoms_in_the_cell": {"B": 59, "C": 7, "N": 35}, "density_g_per_cm3": 3.24, "youngs_modulus_gpa": 591.553, "mean_coordination": 4.079, "mean_bond_length_angstrom": 1.596, "formation_energy_ev_per_atom": -0.455, "pressure_gpa": 22.961, "bulk_modulus_gpa": 334.343, "shear_modulus_gpa": 245.434, "hse06_gap_between_levels_at_gamma_ev": 1.093, "failures": ["It gave no response to a field. The electrons didn't reach self-consistency."], "structure_from_the_learned_potential": {"cubic_cell_side_angstrom": 8.533, "positions_angstrom": {"B": [[1.0, 7.338, 3.489], [5.669, 4.116, 3.997], [5.726, 4.611, 6.359], [5.764, 4.184, 8.515], [7.513, 5.932, 7.193], [2.816, 0.568, 2.614], [3.909, 3.408, 7.677], [3.616, 4.308, 5.359], [1.249, 6.208, 5.824], [3.936, 5.888, 8.265], [4.948, 7.217, 2.797], [1.144, 4.172, 6.168], [3.112, 8.449, 0.195], [6.943, 1.851, 2.945], [1.277, 0.076, 7.018], [0.697, 3.606, 8.301], [4.712, 4.911, 1.993], [2.597, 2.205, 6.092], [4.489, 2.309, 1.367], [1.104, 1.057, 4.536], [7.848, 7.967, 8.235], [0.805, 2.293, 2.007], [5.682, 7.705, 7.188], [1.48, 4.909, 3.28], [2.714, 6.56, 1.859], [1.663, 6.603, 8.071], [3.389, 7.728, 6.689], [6.291, 1.493, 5.333], [8.135, 5.286, 3.478], [4.465, 6.059, 5.477], [3.262, 3.62, 3.198], [7.053, 7.499, 2.907], [2.505, 4.182, 1.071], [2.361, 1.818, 0.253], [0.194, 1.459, 6.852], [5.688, 1.762, 7.727], [8.134, 4.858, 8.315], [8.453, 0.584, 1.809], [7.423, 3.142, 6.858], [6.001, 6.975, 4.376], [5.876, 8.327, 5.523], [4.413, 7.733, 4.641], [7.372, 5.742, 4.844], [1.637, 4.96, 7.547], [1.849, 3.284, 3.904], [6.344, 6.331, 0.741], [1.112, 8.315, 1.157], [7.262, 4.355, 2.105], [5.987, 0.328, 1.082], [7.937, 3.283, 4.538], [0.133, 3.749, 3.158], [3.326, 6.122, 4.245], [0.273, 6.139, 1.454], [7.928, 1.958, 0.672], [4.177, 0.366, 5.81], [7.983, 7.894, 5.576], [4.324, 2.181, 4.296], [4.847, 1.138, 3.233], [3.95, 0.67, 7.495]], "C": [[1.739, 1.748, 3.296], [6.795, 4.43, 7.445], [8.228, 6.371, 5.916], [7.705, 0.388, 3.151], [7.758, 2.838, 1.977], [8.247, 0.088, 6.902], [5.877, 5.351, 5.013]], "N": [[4.396, 6.653, 6.947], [3.924, 6.083, 2.74], [0.527, 7.163, 0.396], [4.497, 3.985, 6.49], [3.047, 6.917, 0.429], [5.148, 2.854, 0.088], [4.164, 8.419, 3.295], [3.039, 4.584, 8.212], [6.377, 2.117, 6.584], [1.729, 0.504, 8.469], [1.401, 1.331, 5.962], [5.139, 5.377, 0.597], [5.621, 1.472, 2.087], [4.287, 3.637, 4.204], [7.588, 5.373, 1.06], [6.742, 6.952, 7.959], [8.364, 6.626, 2.8], [1.978, 7.831, 2.377], [3.154, 2.12, 7.52], [7.415, 0.564, 0.709], [1.957, 7.32, 6.696], [5.351, 0.41, 8.141], [0.14, 8.509, 4.282], [1.809, 6.196, 4.318], [1.72, 5.362, 1.829], [1.598, 3.0, 0.846], [5.931, 4.473, 2.654], [3.66, 1.596, 5.313], [8.414, 2.448, 7.87], [8.378, 3.565, 5.809], [3.739, 3.683, 1.861], [6.0, 7.448, 1.732], [2.254, 3.572, 5.412], [3.367, 1.188, 1.256], [6.695, 2.523, 4.291]]}}, "structure_relaxed_by_dft": {"cubic_cell_side_angstrom": 8.533, "positions_angstrom": {"B": [[0.992, 7.345, 3.516], [5.709, 4.069, 3.973], [5.712, 4.632, 6.377], [5.743, 4.182, 0.007], [7.544, 5.936, 7.217], [2.787, 0.617, 2.606], [3.888, 3.417, 7.657], [3.606, 4.261, 5.339], [1.273, 6.196, 5.833], [3.964, 5.914, 8.289], [4.911, 7.228, 2.737], [1.154, 4.226, 6.228], [3.098, 8.482, 0.192], [6.935, 1.844, 2.879], [1.234, 0.068, 7.004], [0.686, 3.62, 8.206], [4.762, 4.9, 2.002], [2.543, 2.219, 6.089], [4.482, 2.317, 1.355], [1.071, 1.066, 4.509], [7.832, 7.949, 8.225], [0.894, 2.55, 2.096], [5.688, 7.716, 7.212], [1.553, 4.973, 3.298], [2.722, 6.595, 1.871], [1.667, 6.624, 8.12], [3.38, 7.7, 6.65], [6.254, 1.55, 5.242], [8.199, 5.215, 3.512], [4.578, 6.047, 5.523], [3.261, 3.584, 3.168], [6.972, 7.436, 2.996], [2.521, 4.209, 1.049], [2.331, 1.842, 0.255], [0.114, 1.427, 6.796], [5.664, 1.765, 7.679], [8.111, 4.87, 8.309], [8.306, 0.498, 1.847], [7.354, 3.203, 6.828], [6.096, 6.938, 4.53], [5.86, 8.345, 5.543], [4.339, 7.712, 4.704], [7.62, 5.204, 5.062], [1.701, 5.029, 7.575], [1.793, 3.288, 3.883], [6.358, 6.317, 0.764], [1.07, 8.367, 1.186], [7.353, 4.258, 2.099], [5.953, 0.326, 1.078], [7.983, 3.361, 4.461], [0.308, 3.801, 3.155], [3.387, 6.128, 4.286], [0.254, 6.142, 1.492], [7.759, 1.976, 0.492], [4.182, 0.381, 5.829], [7.926, 7.83, 5.543], [4.34, 2.154, 4.349], [4.895, 1.098, 3.286], [3.918, 0.681, 7.486]], "C": [[1.781, 1.75, 3.267], [6.736, 4.445, 7.48], [8.238, 6.329, 5.873], [7.627, 0.337, 3.179], [7.741, 2.713, 1.816], [8.21, 0.043, 6.87], [5.965, 5.317, 5.0]], "N": [[4.419, 6.663, 6.968], [3.963, 6.083, 2.765], [0.521, 7.183, 0.444], [4.481, 3.982, 6.465], [3.075, 6.964, 0.449], [5.126, 2.857, 0.066], [4.215, 8.391, 3.336], [3.069, 4.62, 8.204], [6.338, 2.141, 6.507], [1.685, 0.532, 8.482], [1.328, 1.371, 5.934], [5.146, 5.384, 0.614], [5.584, 1.469, 2.094], [4.28, 3.603, 4.175], [7.608, 5.35, 1.074], [6.731, 6.958, 7.984], [8.333, 6.577, 2.886], [1.971, 7.86, 2.4], [3.126, 2.128, 7.518], [7.387, 0.558, 0.67], [1.952, 7.336, 6.699], [5.324, 0.419, 8.142], [0.12, 8.512, 4.275], [1.864, 6.206, 4.337], [1.754, 5.397, 1.848], [1.596, 3.045, 0.809], [5.982, 4.424, 2.626], [3.605, 1.581, 5.316], [8.367, 2.456, 7.772], [8.276, 3.796, 5.779], [3.742, 3.679, 1.848], [5.977, 7.444, 1.746], [2.225, 3.586, 5.42], [3.355, 1.2, 1.261], [6.744, 2.587, 4.212]]}}, "run_times": ["melt and quenches on learned NEPs in LAMMPS, and an anneal on PET-MAD-S 1.6, 6 runs (99 to 101 atoms): 5,233 to 6,808 s each on 4 vCPUs (AMD EPYC).", "r²SCAN+rVV10 relaxation in VASP, 5 runs (99 to 101 atoms): 308 to 487 s each on 16 vCPUs (AMD EPYC, Intel Xeon).", "r²SCAN response to a field in VASP, 3 runs (99 to 101 atoms): 221 to 394 s each on 16 vCPUs (Intel Xeon).", "r²SCAN+rVV10 force constants in VASP, with no result: 203 s on 16 vCPUs (Intel Xeon).", "r²SCAN+rVV10 elastic constants in VASP, with no result: 371 s on 16 vCPUs (AMD EPYC).", "HSE06 levels in VASP, 4 runs (99 to 101 atoms): 41 to 62 s each on 16 vCPUs (AMD EPYC, Intel Xeon).", "r²SCAN optical spectrum in VASP, 4 runs (99 to 101 atoms): 124 to 249 s each on 16 vCPUs (AMD EPYC, Intel Xeon).", "r²SCAN+rVV10 force constants in VASP, 2 runs (99 to 101 atoms): 331 to 508 s each on 16 vCPUs (AMD EPYC).", "r²SCAN+rVV10 elastic constants in VASP, 4 runs (99 to 101 atoms): 571 to 2,529 s each on 16 vCPUs (AMD EPYC, Intel Xeon).", "r²SCAN response to a field in VASP, with no result: 2,083 s on 16 vCPUs (AMD EPYC)."]}